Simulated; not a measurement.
{"material": "amorphous Hf₅₆La₄₄ oxide", "family": "amorphous high-κ oxides", "design": {"base": "Hf", "second": "La", "second_percent": 44, "third": null, "third_percent": 0, "fourth": null, "fourth_percent": 0, "nitrogen": 0}, "nominal_atomic_percent": {"Hf": 20.14, "La": 15.83, "O": 64.03}, "method": "One cell of this glass, which learned potentials quenched from the melt and DFT then relaxed. One cell's values scatter about the glass's. Springs kept the hot anions from pairing. So fast a quench leaves more disorder than a real glass has, and the composition may really crystallise or unmix. VASP then calculated the cells in r²SCAN+rVV10 at one k-point, without spin. A cell counts as relaxed if no force is over 0.15 eV/Å. A learned potential proposes how the ions follow a strain or a field, and directions in which it slides are pinned. That can leave one cell's modulus a fifth too high. The moduli are Voigt's averages, an upper bound. Neighbours are counted within 1.32 times the cation's usual distance to its three nearest anions, and their means are over the cations. The mean bond length averages each kind of bond's median. The formation energy is from the elements' crystals and molecules, whose runs had their own cutoff and k-meshes, with no correction. The electrons' responses are plain r²SCAN's. The spectrum is of independent electrons on a finer mesh, with the empty bands raised by HSE06's shift. Tauc's line is fitted where α is 30,000 to 200,000 per cm, and no gap is given where it ends well below the cells' lowest transitions. The index is at 633 nm, from ε∞ in a finite field, with that spectrum's dispersion.", "check_against_measurements": {"summary": "Against measurements on dense films and bulk glasses of oxides and oxynitrides, this method's mean error, and its root-mean-square error in a change, were: density 1% low and 5% (45 cases); Young's modulus 18% low and 21% (29 cases); index 1% high and 3% (34 cases); dielectric constant κ 3% low and 37% (76 cases); Tauc gap 13% low and 23% (31 cases, and 1 with no value). Over amorphous materials of all sorts, they were 1% high and 2% for 50 bond lengths, and 1% high and 13% for 53 coordination numbers. No formation energy or thermal conductivity was compared.", "properties": {"density": {"bar": "met", "least_change_taken_as_resolved": "12%"}, "Young's modulus": {"bar": "missed, with an error in a change of 21% (23% among films), against a bar of 11% and 64% for predicting no change", "least_change_taken_as_resolved": "26%"}, "refractive index": {"bar": "missed, with an error in a change of 4.1% among films, against a bar of 3.5% and 19% for predicting no change", "least_change_taken_as_resolved": "7%"}, "dielectric constant κ": {"bar": "missed, with an error in a change of 37% (45% among films), against a bar of 15% and 90% for predicting no change", "least_change_taken_as_resolved": "57%"}, "Tauc gap": {"bar": "missed, with an error in a change of 23%, against a bar of 9% and 39% for predicting no change", "least_change_taken_as_resolved": "26%"}, "mean bond length": {"bar": "missed, with an error in a change of 2.7% among films, against a bar of 2% and 22% for predicting no change", "least_change_taken_as_resolved": "4%"}, "mean coordination number": {"bar": "missed, with an error in a change of 13% (15% among films), against a bar of 10% and 69% for predicting no change", "least_change_taken_as_resolved": "17%"}}}, "known_limit": "In the comparison with measurements, five of nine films with much La or Zr had a calculated κ of 1.6 to 1.8 times the measured one, though two of LaLuO₃ had a third too little. So a rise in κ that comes from adding either may not be real.", "atoms_in_the_cell": {"Hf": 20, "La": 16, "O": 64}, "density_g_per_cm3": 7.682, "youngs_modulus_gpa": 99.471, "mean_coordination": 6.528, "mean_bond_length_angstrom": 2.29, "formation_energy_ev_per_atom": -3.755, "static_dielectric_constant": 21.222, "refractive_index": 2.041, "tauc_gap_ev": 5.529, "bulk_modulus_gpa": 91.766, "shear_modulus_gpa": 37.697, "electronic_dielectric_constant": 4.047, "hse06_gap_between_levels_at_gamma_ev": 5.235, "failures": [], "structure_from_the_learned_potential": {"cubic_cell_side_angstrom": 11.417, "positions_angstrom": {"Hf": [[4.264, 8.933, 5.887], [11.358, 6.959, 9.296], [1.83, 0.796, 10.504], [2.047, 4.398, 10.028], [7.427, 8.586, 6.214], [10.727, 2.345, 8.884], [7.487, 2.44, 8.32], [1.713, 8.348, 3.154], [5.397, 4.628, 10.483], [3.225, 2.822, 4.433], [2.529, 8.789, 0.009], [7.112, 5.09, 1.829], [10.78, 7.979, 6.267], [1.138, 9.934, 8.141], [0.177, 10.97, 2.006], [4.871, 1.52, 9.887], [8.988, 2.762, 3.169], [0.801, 2.828, 2.126], [3.485, 0.398, 7.028], [9.613, 10.488, 8.672]], "La": [[9.775, 4.564, 11.387], [1.862, 5.784, 5.876], [9.343, 4.461, 6.363], [5.835, 5.658, 5.185], [6.632, 1.146, 5.348], [5.375, 8.528, 2.513], [10.464, 6.416, 3.223], [5.057, 1.793, 1.721], [7.82, 6.599, 8.981], [3.744, 7.164, 8.725], [3.26, 5.333, 1.864], [6.23, 9.887, 9.538], [9.015, 8.56, 0.394], [11.301, 1.162, 5.505], [8.398, 0.964, 0.402], [8.919, 10.227, 3.599]], "O": [[1.619, 7.361, 10.433], [1.254, 2.527, 9.642], [8.444, 10.609, 10.282], [3.831, 6.951, 6.269], [8.271, 9.119, 7.98], [3.17, 7.718, 1.66], [3.367, 2.21, 6.312], [5.895, 0.962, 8.15], [7.141, 8.152, 10.515], [6.998, 3.27, 6.637], [7.491, 9.249, 2.144], [3.463, 8.983, 4.028], [5.655, 6.239, 2.751], [5.609, 5.756, 8.857], [10.783, 9.955, 6.94], [3.62, 5.597, 10.882], [4.264, 8.853, 10.565], [9.755, 6.764, 10.495], [1.517, 6.308, 3.209], [11.127, 3.0, 7.045], [7.704, 1.104, 3.01], [1.353, 4.185, 0.664], [3.119, 9.57, 7.517], [10.583, 1.52, 2.649], [9.916, 2.33, 10.759], [1.892, 9.948, 1.629], [4.962, 1.929, 3.969], [10.04, 6.725, 7.736], [9.023, 1.1, 8.149], [3.544, 1.103, 0.054], [10.929, 5.887, 5.436], [0.96, 1.137, 0.914], [1.012, 7.906, 7.701], [7.516, 6.505, 6.485], [6.088, 0.511, 11.195], [5.726, 8.672, 7.434], [1.574, 0.03, 6.752], [7.213, 5.322, 11.145], [11.393, 0.336, 9.005], [7.817, 4.486, 3.762], [0.012, 10.765, 3.922], [4.753, 10.957, 5.751], [2.295, 5.388, 8.273], [3.9, 3.282, 9.851], [7.639, 10.498, 5.469], [11.179, 8.507, 2.3], [8.974, 3.807, 8.654], [1.184, 2.689, 4.207], [0.928, 8.076, 5.027], [6.476, 2.9, 9.977], [1.74, 10.22, 10.16], [9.809, 10.682, 1.268], [8.067, 3.275, 1.372], [3.634, 4.713, 4.534], [5.322, 4.035, 1.146], [10.822, 9.079, 9.474], [9.199, 2.315, 5.107], [8.713, 6.317, 1.693], [10.577, 4.087, 2.439], [3.32, 0.57, 8.994], [9.202, 8.245, 5.016], [0.063, 4.919, 9.708], [5.943, 8.171, 4.804], [2.938, 2.834, 2.37]]}}, "structure_relaxed_by_dft": {"cubic_cell_side_angstrom": 11.379, "positions_angstrom": {"Hf": [[4.275, 8.894, 5.892], [0.054, 6.803, 9.182], [1.796, 0.782, 10.463], [2.048, 4.363, 10.054], [7.429, 8.55, 6.178], [10.748, 2.534, 8.876], [7.472, 2.465, 8.278], [1.739, 8.344, 3.15], [5.4, 4.631, 10.457], [3.151, 2.736, 4.453], [2.526, 8.757, 0.04], [7.093, 5.065, 1.854], [10.732, 8.018, 6.261], [1.173, 9.916, 8.13], [0.164, 10.91, 1.986], [4.836, 1.545, 9.853], [8.951, 2.727, 3.158], [0.772, 2.78, 2.135], [3.567, 0.406, 7.05], [9.63, 10.499, 8.638]], "La": [[9.791, 4.566, 0.059], [1.821, 5.807, 5.844], [9.278, 4.447, 6.255], [5.782, 5.575, 5.255], [6.599, 1.159, 5.332], [5.37, 8.439, 2.53], [10.435, 6.465, 3.228], [5.039, 1.785, 1.72], [7.866, 6.517, 8.929], [3.759, 7.157, 8.728], [3.257, 5.294, 1.911], [6.231, 9.848, 9.497], [9.023, 8.522, 0.332], [11.204, 1.034, 5.657], [8.364, 0.967, 0.381], [8.83, 10.252, 3.543]], "O": [[1.582, 7.328, 10.457], [1.327, 2.513, 9.572], [8.424, 10.587, 10.217], [3.823, 6.899, 6.284], [8.327, 9.099, 7.898], [3.178, 7.686, 1.679], [3.423, 2.222, 6.353], [5.831, 0.981, 8.081], [7.174, 8.099, 10.421], [6.932, 3.291, 6.589], [7.429, 9.248, 2.069], [3.461, 8.966, 4.041], [5.607, 6.147, 2.793], [5.604, 5.724, 8.805], [10.783, 10.017, 6.871], [3.621, 5.583, 10.874], [4.257, 8.814, 10.54], [9.849, 6.7, 10.446], [1.517, 6.299, 3.23], [11.081, 3.041, 6.974], [7.606, 1.099, 2.963], [1.275, 4.178, 0.642], [3.16, 9.514, 7.542], [10.462, 1.503, 2.494], [9.85, 2.361, 10.694], [1.945, 9.948, 1.66], [4.865, 1.835, 3.956], [10.046, 6.686, 7.687], [9.006, 1.15, 8.091], [3.505, 1.239, 0.05], [10.879, 5.908, 5.407], [0.969, 1.116, 0.912], [1.025, 7.905, 7.622], [7.529, 6.457, 6.441], [6.035, 0.496, 11.147], [5.743, 8.625, 7.427], [1.653, 0.031, 6.745], [7.201, 5.321, 11.132], [0.015, 0.397, 8.967], [7.789, 4.45, 3.781], [11.294, 10.764, 3.898], [4.76, 10.891, 5.735], [2.038, 5.539, 8.372], [3.891, 3.333, 9.738], [7.584, 10.465, 5.435], [11.195, 8.522, 2.236], [8.884, 3.892, 8.576], [1.145, 2.447, 4.188], [0.884, 8.094, 4.983], [6.462, 2.888, 9.95], [1.719, 10.163, 10.162], [9.78, 10.625, 1.198], [8.044, 3.273, 1.374], [3.558, 4.639, 4.567], [5.312, 4.018, 1.148], [10.83, 9.045, 9.359], [9.12, 2.203, 5.079], [8.671, 6.326, 1.715], [10.549, 4.077, 2.519], [3.316, 0.509, 9.018], [9.179, 8.249, 4.963], [11.357, 4.679, 9.607], [5.924, 8.104, 4.813], [2.884, 2.888, 2.381]]}}, "run_times": ["melt and quench on the learned potential PET-MAD-S 1.6 (with VASP's single points, to correct its pressure), 6 runs (100 to 103 atoms): 4,343 to 6,221 s each on 4 vCPUs (AMD EPYC, Intel Xeon).", "r²SCAN+rVV10 relaxation in VASP, 6 runs (100 to 103 atoms): 764 to 2,795 s each on 16 vCPUs (AMD EPYC, Intel Xeon).", "r²SCAN response to a field in VASP, 4 runs (100 to 103 atoms): 1,540 to 2,654 s each on 16 vCPUs (AMD EPYC, Intel Xeon).", "r²SCAN+rVV10 force constants in VASP, 4 runs (100 to 103 atoms): 1,345 to 2,036 s each on 16 vCPUs (AMD EPYC, Intel Xeon).", "r²SCAN+rVV10 elastic constants in VASP, 6 runs (100 to 103 atoms): 1,595 to 5,427 s each on 16 vCPUs (AMD EPYC, Intel Xeon).", "HSE06 levels in VASP, 4 runs (100 to 103 atoms): 371 to 527 s each on 16 vCPUs (AMD EPYC).", "r²SCAN optical spectrum in VASP, 4 runs (100 to 103 atoms): 1,037 to 1,358 s each on 16 vCPUs (AMD EPYC, Intel Xeon)."]}